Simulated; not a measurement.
{"formula": "Zr3O3N2", "space_group": "Cm", "property": "point defect", "of": {"defect": "F on O's site", "site": ["O", "2a", 0.9018, 0, 0.5503]}, "method": {"name": "r²SCAN supercell at one k-point, searched from several starting structures in PBEsol, relaxed in VASP, given its energies by single points in our DFT code, corrected for its size, and set against HSE06's band edges", "program": "VASP 6.6.1 for the supercells' structures, with our DFT code for their energies, our DFT code for the band edges and the permittivity, and pydefect 0.10.1 for the correction", "known_error": "Twenty donors' levels were 0.15 eV from measured ones on average, but the seven deeper than 0.1 eV were 0.4 off and the worst 1.4; formation energies were 0.5 eV off for Schottky and Frenkel pairs, nearly all in halides, and a like calculation of neutral oxygen vacancies was 0.8 eV off. All those tests but the oxygen vacancies' had VASP's energies for the supercells, and not our DFT code's. The cells weren't relaxed again in our DFT code, which would usually change the energies only slightly."}, "notes": ["The remaining notes are on the crystal's structure and ground state.", "The gap in r²SCAN is typically 20 to 30% too narrow, by our tests."], "caution": "Some of these results are doubtful; see the notes after them.", "values": {"host_band_gap_eV": 3.88, "stable_charges": [1, 0], "further_charges_may_be_stable": true, "transition_levels": [{"charges": "+1/0", "above_valence_band_eV": 3.84, "below_conduction_band_eV": 0.04, "kind": "shallow donor"}], "formation_energy_with_fermi_level_at_valence_band_top_eV": {"+1": -2.23, "0": 1.62}, "formation_energy_with_fermi_level_in_mid_gap_eV": -0.29, "growth_for_these_energies": {"favours_the_defect": "most", "chemical_potentials_from_elements_at_0_K_eV": {"F": -4.61, "O": -4.21}, "in_equilibrium_with": ["solid Zr₂ON₂ from the Materials Project", "solid ZrN from our own calculations", "solid ZrNF from the Materials Project"]}}, "structure": {"cell": {"a": 10.599, "b": 4.053, "c": 10.655, "beta": 90.39}, "sites": [["Zr", "2a", 0, 0, 0], ["Zr", "2a", 0.0025, 0, 0.3707], ["Zr", "2a", 0.0473, 0, 0.6823], ["Zr", "2a", 0.665, 0, 0.1903], ["Zr", "2a", 0.7147, 0, 0.4939], ["Zr", "2a", 0.7173, 0, 0.8711], ["O", "2a", 0.5504, 0, 0.0058], ["O", "2a", 0.6104, 0, 0.6866], ["O", "2a", 0.8093, 0, 0.046], ["O", "2a", 0.8124, 0, 0.3187], ["O", "2a", 0.8975, 0, 0.8155], ["O", "2a", 0.9018, 0, 0.5503], ["N", "2a", 0.0934, 0, 0.1785], ["N", "2a", 0.1531, 0, 0.8607], ["N", "2a", 0.1578, 0, 0.516], ["N", "2a", 0.5596, 0, 0.3595]], "relaxed_in": "r²SCAN", "starting_structure": "a calculated one from the Materials Project"}, "ground_state": {"method": "r²SCAN", "program": "our DFT code", "energy_above_hull_meV_per_atom": 3, "magnetic_order": "none"}, "notes_on_the_results": {"notes": ["Charges from +1 to −1 were calculated, in a supercell of 80 atoms whose images lie 10.6 Å apart. There, at one mean-value k-point, away from Γ, VASP relaxed twelve defect structures with PBEsol, and then, with r²SCAN, the best at each charge that the defect held. A relaxation stops, often at its first step in the second functional, once it is predicted to gain under 4 meV more in the first or 8 meV in the second, and that gain is counted. One that runs out of steps may have up to 50 meV left. The size correction (after Kumagai and Oba) uses a static permittivity of 13 to 25 by axis. Of three sites it is on the one that is lowest at a charge of +1, by 0.24 and 0.85 eV in PBEsol. Its other charges were started only there, and on another site its levels may differ. Of the six sites that O has, only three were calculated.", "Aligned by the mean electrostatic potential, HSE06's valence-band top lies 0.50 eV below r²SCAN's, and its conduction-band bottom 0.30 eV above r²SCAN's, whose gap is 3.08 eV with the supercell's settings. Unless it is said below, a deep level stays put while those edges move, so its depth changes by that edge's shift.", "The formation energies and levels are from single points in our DFT code with r²SCAN, at the same k-point, on the structures that VASP relaxed: the perfect cell's and the defect's at a charge of +1. The elements' energies are our DFT code's too, as the chemical potentials are. The structures, the spins, the orbitals that decide which states count and the band masses are VASP's. So are r²SCAN's own gap and band edges above.", "The level (+1/0) is shallow: no deeper state of its electron was found by a search that began in PBEsol, and a hydrogen-like model with a calculated band mass of 0.9 free-electron masses binds it by roughly 0.035 eV.", "At a charge of +1, it has 3 Zr at 2.17 to 2.38 Å and 1 O at 2.61 Å, where O had 3 Zr at 2.07 to 2.20 Å and 1 O at 2.64 Å.", "These energies put the crystal 3 meV per atom above its competing phases of other formulas, which is within the functional's error, so it is taken as level with them, which narrows the chemical potentials' range or fixes them.", "At a charge of −1 the extra electrons spread widely from each of the search's usual starting structures that settled in PBEsol, whose conduction band lies too low. So four distorted starting structures were relaxed again at a k-point where that band lies 0.09 eV higher. None gave a settled structure with those electrons localised in the gap. A DX centre isn't ruled out.", "F₂, N₂ and O₂ are taken as no richer than at 1000 K and 1 bar, and all else is at 0 K. With the Fermi level less than 2.23 eV above the valence-band top its energy is below zero, so it would form until it had pushed the Fermi level back.", "Only the nearest neighbours are listed, so longer bonds may be left out. HSE06 often makes so wide a gap too narrow, by a few tenths of an eV or, in the widest, by over 2 eV, so levels may lie further from one edge or both than is given, and one just inside the true gap may be missed. The edges' error also passes into the formation energies of charged states, and of those with a shallow or localised carrier."]}, "run_times": {"this_property": ["Our DFT code, r²SCAN single point (16 atoms, 48 k-points): 8 s on 4 vCPUs (AMD EPYC).", "Our DFT code, HSE06 single point with band energies (16 atoms, 24 k-points, bands at 4 k-points): 72 s on 16 vCPUs (AMD EPYC).", "Our DFT code, r²SCAN single point with band energies (16 atoms, 98 k-points, bands at 4 k-points): 15 s on 4 vCPUs (AMD EPYC).", "Our DFT code, r²SCAN DFPT Γ-point phonons, permittivity and Born charges with their ground state (16 atoms, 48 k-points, further k-points of its own for the field's response): 48 s on 16 vCPUs (AMD EPYC).", "pydefect, finite-size charge corrections, 13 runs: 2 to 3 s each on 4 vCPUs (AMD EPYC), summing to 33 s.", "Our DFT code, r²SCAN single point, 2 runs (80 atoms, 1 k-point): 15 s and 71 s (charged cell) on 4 vCPUs (Intel Xeon).", "Its runs, timed or not, include those on the perfect crystal, and any on an element, but not those behind its hull of competing phases."]}}